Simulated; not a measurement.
{"formula": "Tl2FeVF6", "space_group": "I4/mmm", "property": "magnetic ground state among collinear orders", "method": {"name": "r²SCAN+U (U = 2.5 eV on Fe and 1 eV on V)", "program": "dft", "known_error": "On oxides and halides with a U in our tests, it told rightly whether a magnet has a net moment or is an antiferromagnet in 158 of 184, missed measured ordered moments by 0.3 μB on average, and gave an order to 10 of 11 that really have none. Its competing phases and elements may have used any of our builds. Put on one zero, their energies agreed within 0.13 meV per atom in nine of ten, but about one magnetic run in fifty ended in another state."}, "notes": ["The moments are spins alone, and a site's is that within a sphere whose radius is about 0.4 of its atom's shortest bond.", "A label such as F2 counts that element's sites, in the structure's order.", "The values with spin–orbit coupling rest on a further run, with no atom moved and the spins started along c. All the others leave it out.", "In our tests on five chlorides and bromides, the gap in r²SCAN with a U was up to 1.5 eV too narrow. We have tested no fluoride, whose gap may be several eV too narrow.", "With spin–orbit coupling a gap in r²SCAN+U is usually too narrow, so it needn't be nearer the real one than the gap without.", "With a U, an order of the d orbitals can distort a crystal far more than it really does."], "caution": "Some of these results are doubtful; see the notes after them.", "structure": {"cell": {"a": 5.978, "c": 8.228}, "sites": [["Tl", "4d", 0, 0.5, 0.25], ["Fe", "2a", 0, 0, 0], ["V", "2b", 0, 0, 0.5], ["F", "4e", 0, 0, 0.2445], ["F", "8h", 0.252, 0.252, 0]], "relaxed_in": "r²SCAN+U (U = 2.5 eV on Fe and 1 eV on V)", "starting_structure": "a calculated one from the Alexandria database"}, "values": {"magnetic_order": "antiferromagnetic", "kind_of_order_is_decided_in_this_method": true, "net_moment_μB_per_formula_unit": 0.0, "site_moments_μB": {"Fe": [3.46, -3.46], "V": [2.28, -2.28], "F2": [0.04, -0.04]}, "with_spin_orbit": {"sizes_of_spin_moments_μB": {"Fe": 3.45, "V": 2.28}}, "without_it_on_the_same_k_points": {"sizes_of_spin_moments_μB": {"Fe": 3.46, "V": 2.28}}, "list_of_orders": [{"order": "spins opposed in all of the Fe–V pairs at 4.17 Å, none at 4.22 Å and none of the Fe–Fe pairs at 5.85 Å", "energy_meV_per_magnetic_atom": -0.6}, {"order": "the ground state's order (spins opposed in half of the Fe–V pairs at 4.17 Å, none at 4.22 Å and all of the Fe–Fe pairs at 5.85 Å)", "energy_meV_per_magnetic_atom": -0.6}, {"order": "parallel spins", "energy_meV_per_magnetic_atom": 0}, {"order": "Fe opposed to V (spins opposed in all of the Fe–V pairs at 4.17 Å, all at 4.22 Å and none of the Fe–Fe pairs at 5.85 Å)", "energy_meV_per_magnetic_atom": 1.9}]}, "ground_state": {"method": "r²SCAN+U", "program": "dft", "energy_above_hull_meV_per_atom": 11}, "notes_on_the_results": {"notes": ["By their coarse meshes of k-points, the list's energies can be several meV off.", "The crystal's relaxation began in space group Immm with 10 atoms in the primitive cell, and ended within 0.03 Å of the higher symmetry of space group I4/mmm.", "The lowest calculated mixture of competing phases rests on the fitted energy of Fe, with which that metal's compounds are usually off by 0.1 eV for each of its atoms, and seldom by over 0.3. Alloys and other metal-rich compounds of Fe are left out in r²SCAN+U, and one of them might lower the mixture.", "Spins are opposed in all of the Fe–V pairs at 4.11 Å and in none at 4.23 Å. The spins form alternating (001) layers, 4.1 Å apart. The pairs that F bridges at over 140° are Fe–F–V at 4.11 Å (180°), all opposed; and Fe–F–V at 4.23 Å (180°), all parallel.", "This is the lowest state found from ten collinear starts. The list's distances and energies, per Fe or V atom, are from rougher runs with fewer k-points, on the structure to which parallel spins first relaxed. With the two compared states relaxed and with the full k-points, this state lies 4.1 meV per Fe or V atom below parallel spins. The list leaves out further states, from +0.7 up.", "Parallel spins gain 5.6 meV per Fe or V atom by a distortion that changes the crystal's symmetry, to which an opposed order led, and the comparison allows for that.", "The electrons with a U may settle in several states, and this is the lowest that a search found in this cell. The orbitals with a U have less symmetry than the starting structure, and the atoms were free to follow."]}}